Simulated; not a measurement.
{"formula": "Cu2ZnSiTe3S", "space_group": "Cm", "property": "point defect", "of": {"defect": "Si vacancy"}, "method": {"name": "r²SCAN supercell at one k-point, searched from several starting structures in PBEsol, corrected for its size, and set against HSE06's band edges", "program": "VASP 6.6.1, with our DFT code for the band edges and the permittivity, and pydefect 0.10.1 for the correction", "known_error": "This sort of defect wasn't checked systematically, but donors' levels deeper than 0.1 eV were 0.4 eV from measured ones on average, and anion vacancies' 0.6 eV; formation energies were 0.5 eV off for Schottky and Frenkel pairs, nearly all in halides, and a like calculation of neutral oxygen vacancies was 0.8 eV off."}, "notes": ["Charges from +2 to −4 were calculated, in a supercell of 48 atoms whose images lie 10.8 Å apart. There, at one mean-value k-point, away from Γ, VASP relaxed 40 defect structures with PBEsol, and then, with r²SCAN, the best at each charge that the defect held. A relaxation stops, often at its first step in the second functional, once it is predicted to gain under 4 meV more in the first or 8 meV in the second, and that gain is counted. One that runs out of steps may have up to 50 meV left. The size correction (after Kumagai and Oba) uses a static permittivity of 11.8 to 12.3 by axis.", "The remaining notes are on the crystal's structure and ground state.", "r²SCAN puts Cu's and Ag's filled d levels too high, so such a compound's gap is typically 0.6 to 1.1 eV too narrow, and can close."], "caution": "Some of these results are doubtful; see the notes after them.", "structure": {"cell": {"a": 8.15, "b": 8.236, "c": 7.008, "beta": 124.71}, "sites": [["Cu", "4b", 0, 0.2234, 0], ["Zn", "2a", 0.4683, 0, 0.4627], ["Si", "2a", 0.0046, 0, 0.4626], ["Te", "2a", 0.6222, 0, 0.2084], ["Te", "4b", 0.12, 0.2422, 0.7334], ["S", "2a", 0.1074, 0, 0.2331]], "relaxed_in": "r²SCAN", "starting_structure": "a calculated one from the Open Quantum Materials Database"}, "values": {"host_band_gap_eV": 1.11, "stable_charges": null, "transition_levels": [{"charges": "+2/+1", "above_valence_band_eV": 0.25, "below_conduction_band_eV": 0.86}, {"charges": "+1/0", "above_valence_band_eV": null, "below_conduction_band_eV": null}, {"charges": "0/-1", "above_valence_band_eV": null, "below_conduction_band_eV": null}, {"charges": "-1/-3", "above_valence_band_eV": null, "below_conduction_band_eV": null}, {"charges": "-3/-4", "above_valence_band_eV": null, "below_conduction_band_eV": null}], "formation_energy_with_fermi_level_at_valence_band_top_eV": {"+2": 2.07, "+1": 2.32, "0": null, "-1": null, "-3": null, "-4": 5.57}, "formation_energy_with_fermi_level_in_mid_gap_eV": null, "growth_for_these_energies": {"favours_the_defect": "most", "chemical_potentials_from_elements_at_0_K_eV": {"Si": -0.18}, "in_equilibrium_with": ["the phases into which the crystal would decompose, in its place", "solid Cu₄Si from our own calculations", "solid SiS₂ from the Materials Project", "solid ZnTe from the Materials Project", "solid Cu₃SiTe₄ from Alexandria", "solid Cu₂ZnSiS₄ from the Materials Project"]}, "unpaired_electrons": {"+2": 0, "+1": 1, "0": 0, "-1": 1, "-3": 1, "-4": 0}}, "ground_state": {"method": "r²SCAN", "program": "our DFT code", "energy_above_hull_meV_per_atom": 48, "magnetic_order": "none"}, "notes_on_the_results": {"notes": ["Aligned by the mean electrostatic potential, HSE06's valence-band top lies 0.45 eV below r²SCAN's, and its conduction-band bottom 0.09 eV above r²SCAN's, whose gap is 0.56 eV with the supercell's settings. These values leave out spin–orbit coupling, which narrows the ground state's gap by 0.06 eV. Unless it is said below, a deep level stays put while those edges move, so its depth changes by that edge's shift.", "At a charge of −1 and −3 the hole has a wide orbital made of the band's own states, so that hole's energy is counted from the valence-band top, and moves with it from r²SCAN to HSE06. It isn't clear whether one of its orbitals shifts with a band edge from r²SCAN to HSE06, which leaves its donor level, its acceptor level, its formation energy and its level (−3/−4) unsettled.", "At a charge of −4, its nearest S (at first 2.20 Å away) moves about 0.15 Å outwards, and its 3 nearest Te (at first 2.54 to 2.56 Å away) move about 0.1 Å inwards. At a charge of −3, with one unpaired electron, its nearest S (at first 2.20 Å away) moves about 0.15 Å outwards, and its 3 nearest Te (at first 2.54 to 2.56 Å away) move about 0.1 Å inwards. At a charge of −1, with one unpaired electron and 38% of the atoms' spin on one Te and one Cu, its nearest S (at first 2.20 Å away) moves about 0.2 Å outwards, and its 3 nearest Te (at first 2.54 to 2.56 Å away) move about 0.1 Å inwards. At a charge of +1, with one unpaired electron and 60% of the atoms' spin on one S and two Te, one Te atom nearby moves 2.6 Å, into the empty site, and then has 1 S at 2.62 Å and 2 Te at 2.83 Å. At a charge of +2, one Te atom nearby moves 2.4 Å, into the empty site, and then has 1 S at 2.51 Å and 2 Te at 2.81 Å.", "At a charge of 0 it or the atoms near it can rearrange, but the best such structure that was found misses being stable by 0.12 eV where it comes nearest: its nearest S (at first 2.20 Å away) moves about 0.25 Å outwards, and its 3 nearest Te (at first 2.54 to 2.56 Å away) move by up to 0.1 Å outwards and 0.8 Å inwards, and two Te have formed a bond of 3.02 Å.", "These energies put the crystal 48 meV per atom above its competing phases of other formulas, so it is taken as level with them, which narrows the chemical potentials' range or fixes them.", "The following capture's numbers are only for information, and aren't settled, since the energy of one of its two charges isn't. At a charge of +1 the defect can capture an electron from the conduction-band bottom, which frees 0.61 eV. The atoms then rearrange, by 32.2 amu^½ Å in mass-weighted distance, and give 1.32 eV to phonons, which is more than that, so it gives off no light. Of that relaxation, 0.03 eV is the correction for the cell's size, mostly for the ions' polarisation beyond it. The motion and its forces are only those within the cell. An atom moves by 1.5 Å or more, so that distance is too long if a like site lies nearer. By the forces that set off that motion, the phonons' mean energy is 7 meV, and so the Huang–Rhys factor is 184. The two states' parabolas cross 0.10 eV up, which is the classical barrier to capture without light. Any error in HSE06's gap passes into these energies. This capture is at the level (+1/0), 0.50 eV above the valence-band top and 0.61 eV below the conduction-band bottom. That isn't among the levels above, since the state at a charge of 0 misses being stable by 0.12 eV where it comes nearest. In that state, its nearest S (at first 2.20 Å away) moves about 0.25 Å outwards, and its 3 nearest Te (at first 2.54 to 2.56 Å away) move by up to 0.1 Å outwards and 0.8 Å inwards, and two Te have formed a bond of 3.02 Å.", "At a charge of −2 or above, the vacancy's holes can bond the anions around it in many ways. So further starting structures brought those anions together, or moved one towards the empty site. The most promising new structures, if any, were also relaxed in r²SCAN, and count where it finds them clearly lower. A still lower one isn't ruled out. That near the valence-band top, and at so high a charge, (+2/+1) may not lie in the gap at all, given the error of the correction for the cell's size.", "The closed shell at a charge of 0 came out unstable beside a stable open one, from whose structure it wasn't started. So a lower form or spin of it may have been missed, and its energy and levels aren't settled. That charge may be the lowest in mid-gap, so the energy there isn't settled.", "These numbers aren't settled, and are only for information. The charges that came out stable are +2, +1, −1, −3 and −4. With the Fermi level at the valence-band top, the formation energy came out at 2.81 eV at a charge of 0, 3.07 eV at −1, 3.84 eV at −2 and 4.54 eV at −3. Counted from the valence-band top, the runs put the level (+1/−1) at 0.38 eV, the level (−1/−3) at 0.73 eV and the level (−3/−4) at 1.04 eV. In mid-gap the formation energy came out at 2.51 eV.", "The size correction reaches 3.1 eV, so the energy at a charge of −3 and −4 is less sure. The level (+2/+1) lies inside r²SCAN's own valence band, and would leave the gap if it moved with that edge to HSE06's. At a charge of +1 and +2 it has in effect become Te on Si's site beside a vacancy of Te. No barrier to that change was calculated, so a plain vacancy may persist, with other levels. Only the nearest neighbours are listed, so longer bonds may be left out."]}, "run_times": {"this_property": ["Our DFT code, r²SCAN single point (8 atoms, 60 k-points): 8 s on 4 vCPUs (Intel Xeon 6975P-C).", "Our DFT code, HSE06 single point with band energies (8 atoms, 75 k-points, bands at 3 k-points): 1.8 min on 16 vCPUs (AMD EPYC).", "Our DFT code, r²SCAN single point with band energies (8 atoms, 100 k-points, bands at 4 k-points): 17 s on 4 vCPUs (Intel Xeon Platinum 8488C).", "Our DFT code, r²SCAN DFPT Γ-point phonons, permittivity and Born charges with their ground state (8 atoms, 200 k-points, further k-points of its own for the field's response): 2.2 min on 16 vCPUs (AMD EPYC).", "pydefect, finite-size charge corrections, 36 runs: 1 to 3 s each on 4 vCPUs, summing to 78 s.", "Its runs, timed or not, include those on the perfect crystal, and any on an element, but not those behind its hull of competing phases."]}}